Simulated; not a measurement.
{"material": "amorphous SiO₂/largely crystalline HfO₂ with an oxide layer of 50% Ba and 50% Nd", "family": "dipole layers between amorphous silica and largely crystalline hafnia", "design": {"dopant": "Ba", "codopant": "Nd", "share": 50}, "added_cations_1e14_per_cm2": {"Ba": 3.63, "Nd": 3.63}, "method": "Learned potentials made this structure. NEP89 quenched the two films, and PET-MAD relaxed them, and then, with every mass set to 25 u, melted the middle of the stack at 5000 K, held it at 3200 K for 4.5 ps, cooled it to 1400 K in 9 ps and then to 100 K, and relaxed it. r²SCAN in our DFT code at 500 eV (PAW, Γ point, dipole correction) then relaxed it for up to 12 steps, towards 0.12 eV/Å. Atoms tagged 0 stayed where the potentials put them, and those tagged 2 moved as one body. The undoped stacks' and crystalline oxides' values were calculated beforehand in our DFT code, with the same PAW files. A threshold shift is the vacuum step of a blank, which is the same stack with a layer of HfO₂, less this stack's. The learned potential is poor for open 4f shells, so it melted La in place of Nd, and only the DFT relaxation tells the two apart. There Nd is trivalent, with its 4f electrons held in the core, so their levels are left out of the gap.", "check_against_measurements": "This method missed its check: for six elements, differences between mean shifts were 0.32 V off, where 0.25 was allowed and predicting no change gives 0.44. That supports a large change's direction, and not its size. The other quantities are unchecked. No measured shift was compared for Ba. No measured shift was compared for Nd.", "limits": "There is no silicon channel, gate metal or fixed charge, and the layer was put at the interface by hand. The potentials have no explicit long-range electrostatics. PET-MAD's energies favour large dipoles more than r²SCAN's do, so it probably exaggerates differences between layers. The slab's free faces can set its gap. The melt's height is fixed by an assumed volume for each oxide, which the added thickness mostly repeats.", "note": "This is one small glass. Its step scatters from glass to glass by 0.6 to 1.2 V, depending on the layer, so only the mean of many is a prediction. A state's shares are as our DFT code divides it among the atoms, and another division would give other shares.", "caution": "Some of these results are doubtful; see the notes after them.", "zero_of_the_shifts": "The blank only adds HfO₂ to HfO₂, which should shift nothing, yet its vacuum step lies 0.26 ± 0.05 V from that of the stack with no layer, for an unknown cause. So the zero of these shifts is unsure by about that much, and those from the blank were mostly more negative than the measured ones.", "threshold_shift_of_all_cells_V": {"mean": -1.04, "standard_error": 0.076, "cells": 128, "mean_from_the_stack_with_no_layer": -0.775}, "r2SCAN": {"vacuum_step_hafnia_less_silica_eV": 0.344, "slab_gap_eV": 3.525, "highest_filled_state_shares": {"O": 0.93, "Si": 0.0, "Hf": 0.03, "Nd": 0.01, "Ba": 0.03}, "lowest_empty_state_shares": {"O": 0.67, "Si": 0.29, "Hf": 0.0, "Nd": 0.03, "Ba": 0.01}, "threshold_shift_V": -1.228, "largest_force_left_eV_per_angstrom": 0.272, "dopants": {"Ba": {"effective_coordination_number": 6.15, "oxygen_bond_angstrom": 2.714, "share_of_its_oxygens_on_Si": 0.5, "share_of_its_oxygens_on_Hf": 0.45}, "Nd": {"effective_coordination_number": 4.58, "oxygen_bond_angstrom": 2.347, "share_of_its_oxygens_on_Si": 0.27, "share_of_its_oxygens_on_Hf": 0.6}}, "Si_O_Si_bridges": 44, "oxygens_on_one_Si": 7, "O_O_bonds": 0}, "structure_from_the_learned_potentials": {"cell_angstrom": [10.5, 10.5, 30.0], "elements": "O Si O O O O Si O O O Si O O Si O O Si Si Si O O Si O O O Si Si O Si O O O Si O O Si Si O O Si O Si O Si O O O O Si Si O O Si O O Si O O Si O O O O O O O Si O O O Si O O O Hf O O O O O Hf O O Hf O O Hf O O O Hf O O O Hf O O O Hf O Hf O O O O O O O O O O O Hf O O Hf Hf Hf O O Hf O O Hf Hf Hf Hf Hf Hf Hf O O O Hf Hf Hf O O O O O O Hf O Nd O O O Nd Ba O Nd O Nd Ba O O Ba O O O Ba", "tags": "010010001011001101110100101100110100100110001000000100100001011101101111112212221112112212212112212111222112122222112122222121222111111121111212111111111111111111", "positions_angstrom": [[7.891, 5.193, 6.592], [9.304, 1.835, 10.65], [6.822, 0.282, 8.321], [1.609, 0.13, 8.272], [1.853, 1.527, 10.554], [0.536, 1.276, 6.15], [8.693, 3.921, 7.256], [8.406, 7.182, 8.293], [3.131, 8.948, 12.347], [0.491, 7.145, 8.185], [9.028, 4.673, 10.341], [7.795, 1.871, 10.118], [2.058, 3.404, 5.642], [9.74, 7.282, 9.231], [9.871, 6.066, 10.337], [7.032, 8.947, 10.218], [4.563, 2.6, 8.53], [1.652, 8.72, 13.194], [2.622, 3.144, 14.232], [7.645, 4.977, 11.04], [5.439, 8.671, 8.025], [9.604, 9.427, 11.508], [3.94, 5.146, 5.503], [1.858, 6.798, 5.912], [2.67, 3.122, 12.511], [4.308, 0.776, 6.202], [6.123, 5.497, 11.198], [0.515, 9.331, 12.209], [6.03, 9.64, 9.175], [7.02, 7.79, 6.119], [5.702, 9.456, 12.47], [3.943, 0.924, 12.096], [7.302, 1.797, 8.587], [9.734, 8.698, 10.053], [4.41, 7.724, 5.757], [0.564, 7.515, 6.589], [6.852, 8.508, 11.781], [9.622, 7.086, 5.961], [4.414, 2.258, 5.453], [3.156, 2.149, 11.334], [9.683, 3.37, 11.154], [1.221, 1.483, 9.074], [6.127, 2.892, 8.628], [3.434, 6.524, 6.239], [5.482, 5.798, 9.649], [3.928, 3.719, 7.576], [5.436, 10.142, 5.844], [4.317, 1.161, 7.793], [8.194, 6.815, 6.712], [3.628, 3.622, 5.987], [8.135, 2.38, 7.304], [1.645, 9.648, 14.508], [0.884, 2.815, 6.571], [3.536, 6.479, 7.849], [10.131, 1.453, 9.325], [1.424, 10.497, 6.65], [8.848, 4.271, 8.816], [2.868, 0.084, 5.914], [5.616, 8.594, 6.408], [1.88, 1.813, 14.776], [0.703, 9.109, 6.331], [6.286, 7.012, 11.875], [4.156, 3.135, 14.754], [4.691, 9.924, 10.114], [10.112, 3.799, 6.482], [3.99, 2.707, 10.044], [3.957, 6.226, 9.369], [1.507, 2.741, 8.087], [3.012, 6.443, 10.548], [8.358, 8.758, 12.362], [4.302, 9.888, 11.708], [1.314, 7.205, 13.539], [5.407, 8.803, 19.171], [4.821, 0.99, 18.798], [10.16, 0.686, 23.018], [8.413, 10.07, 22.731], [10.185, 0.782, 20.862], [6.661, 9.748, 24.542], [8.411, 7.346, 22.539], [8.408, 2.096, 22.531], [7.773, 6.412, 16.367], [6.928, 3.53, 20.219], [5.877, 5.692, 16.807], [4.91, 8.6, 24.12], [10.108, 6.422, 20.845], [0.611, 8.533, 19.103], [1.409, 8.602, 24.123], [1.409, 4.823, 22.733], [10.187, 3.291, 20.261], [4.909, 10.071, 22.728], [8.409, 3.347, 24.117], [7.673, 5.418, 14.67], [8.41, 4.821, 22.731], [1.896, 3.269, 18.657], [8.407, 7.333, 20.276], [3.161, 2.055, 24.487], [3.164, 7.306, 24.496], [8.658, 1.311, 18.691], [6.66, 5.935, 23.022], [1.548, 0.633, 18.934], [10.136, 10.28, 18.903], [4.621, 6.274, 18.834], [4.907, 4.823, 22.732], [6.656, 7.307, 24.491], [6.659, 2.055, 24.485], [3.163, 6.086, 20.922], [10.051, 10.215, 16.902], [4.906, 7.347, 22.536], [3.037, 8.598, 20.401], [4.907, 2.096, 22.531], [10.156, 2.054, 24.49], [1.409, 10.072, 22.73], [3.159, 0.686, 23.016], [1.406, 7.349, 22.541], [3.577, 9.286, 17.343], [8.491, 2.225, 20.451], [8.411, 8.599, 24.122], [3.145, 4.668, 19.291], [3.158, 9.748, 24.543], [1.406, 2.099, 22.533], [4.908, 3.347, 24.117], [10.161, 9.746, 24.547], [10.157, 7.304, 24.499], [1.423, 7.227, 20.302], [10.159, 5.937, 23.025], [1.466, 2.204, 20.35], [1.408, 3.35, 24.119], [6.661, 0.684, 23.015], [3.158, 5.938, 23.024], [4.904, 7.553, 17.124], [8.48, 9.129, 19.53], [3.275, 0.891, 20.891], [6.665, 1.027, 20.892], [6.476, 4.913, 18.769], [4.762, 7.475, 20.462], [5.016, 2.236, 20.379], [6.659, 4.496, 24.545], [6.604, 6.404, 20.779], [7.652, 4.09, 17.403], [3.787, 7.26, 15.628], [1.701, 6.036, 18.73], [10.159, 4.495, 24.547], [3.353, 10.16, 19.132], [3.158, 4.496, 24.547], [6.496, 3.382, 15.465], [9.456, 2.997, 14.991], [6.404, 1.194, 16.076], [1.746, 4.46, 14.54], [10.324, 0.895, 14.977], [4.025, 0.304, 15.156], [9.368, 0.577, 11.666], [6.847, 10.461, 17.938], [5.28, 4.569, 12.106], [9.987, 5.041, 14.098], [10.249, 4.156, 17.733], [4.843, 3.673, 18.787], [8.046, 6.378, 18.562], [3.646, 6.048, 13.36], [3.195, 3.394, 20.822], [6.733, 8.2, 16.516], [9.777, 6.229, 16.102], [1.31, 7.844, 16.457]]}, "structure_after_r2SCAN": {"cell_angstrom": [10.5, 10.5, 30.0], "elements": "O Si O O O O Si O O O Si O O Si O O Si Si Si O O Si O O O Si Si O Si O O O Si O O Si Si O O Si O Si O Si O O O O Si Si O O Si O O Si O O Si O O O O O O O Si O O O Si O O O Hf O O O O O Hf O O Hf O O Hf O O O Hf O O O Hf O O O Hf O Hf O O O O O O O O O O O Hf O O Hf Hf Hf O O Hf O O Hf Hf Hf Hf Hf Hf Hf O O O Hf Hf Hf O O O O O O Hf O Nd O O O Nd Ba O Nd O Nd Ba O O Ba O O O Ba", "tags": "010010001011001101110100101100110100100110001000000100100001011101101111112212221112112212212112212111222112122222112122222121222111111121111212111111111111111111", "positions_angstrom": [[7.891, 5.193, 6.592], [9.323, 1.84, 10.645], [6.822, 0.282, 8.321], [1.609, 0.13, 8.272], [1.849, 1.558, 10.558], [0.536, 1.276, 6.15], [8.693, 3.921, 7.256], [8.406, 7.182, 8.293], [3.208, 8.909, 12.034], [0.491, 7.145, 8.185], [9.074, 4.686, 10.328], [7.809, 1.868, 10.119], [2.058, 3.404, 5.642], [9.74, 7.282, 9.231], [9.938, 6.071, 10.33], [7.016, 8.908, 10.194], [4.563, 2.6, 8.53], [1.812, 8.732, 12.96], [2.906, 3.229, 14.272], [7.698, 5.062, 10.976], [5.439, 8.671, 8.025], [9.625, 9.421, 11.451], [3.94, 5.146, 5.503], [1.858, 6.798, 5.912], [2.672, 3.151, 12.532], [4.308, 0.776, 6.202], [6.171, 5.528, 11.112], [0.566, 9.207, 12.031], [6.03, 9.64, 9.175], [7.02, 7.79, 6.119], [5.755, 9.527, 12.424], [3.972, 0.968, 12.079], [7.302, 1.797, 8.587], [9.679, 8.728, 9.974], [4.41, 7.724, 5.757], [0.564, 7.515, 6.589], [6.87, 8.511, 11.768], [9.622, 7.086, 5.961], [4.414, 2.258, 5.453], [3.158, 2.196, 11.342], [9.716, 3.378, 11.125], [1.221, 1.483, 9.074], [6.127, 2.892, 8.628], [3.434, 6.524, 6.239], [5.521, 5.9, 9.587], [3.928, 3.719, 7.576], [5.436, 10.142, 5.844], [4.317, 1.161, 7.793], [8.194, 6.815, 6.712], [3.628, 3.622, 5.987], [8.135, 2.38, 7.304], [1.861, 9.779, 14.165], [0.884, 2.815, 6.571], [3.536, 6.479, 7.849], [10.129, 1.455, 9.304], [1.424, 10.497, 6.65], [8.848, 4.271, 8.816], [2.868, 0.084, 5.914], [5.616, 8.594, 6.408], [2.208, 1.928, 14.929], [0.703, 9.109, 6.331], [6.283, 7.022, 11.867], [4.484, 3.257, 14.553], [4.734, 10.055, 10.064], [10.112, 3.799, 6.482], [3.97, 2.726, 10.024], [3.944, 6.139, 9.357], [1.507, 2.741, 8.087], [2.956, 6.16, 10.52], [8.388, 8.758, 12.311], [4.36, 9.957, 11.644], [1.568, 7.209, 13.365], [6.05, 9.023, 18.745], [5.576, 1.196, 18.363], [10.916, 0.883, 22.606], [9.168, 10.266, 22.319], [10.904, 0.988, 20.468], [7.416, 9.944, 24.131], [9.167, 7.543, 22.127], [9.164, 2.293, 22.12], [8.42, 6.717, 15.972], [7.686, 3.764, 19.826], [6.609, 5.939, 16.437], [5.665, 8.797, 23.708], [10.849, 6.511, 20.477], [1.055, 8.594, 18.853], [2.165, 8.799, 23.712], [2.165, 5.02, 22.322], [10.952, 3.47, 19.805], [5.665, 10.268, 22.316], [9.165, 3.544, 23.706], [8.321, 5.731, 14.249], [9.166, 5.018, 22.319], [2.676, 3.392, 18.225], [9.2, 7.536, 19.867], [3.917, 2.252, 24.075], [3.92, 7.503, 24.084], [9.341, 1.494, 18.313], [7.416, 6.132, 22.61], [2.239, 0.709, 18.575], [10.772, 10.441, 18.607], [5.342, 6.477, 18.44], [5.663, 5.019, 22.32], [7.412, 7.504, 24.079], [7.415, 2.252, 24.073], [3.92, 6.258, 20.512], [10.525, 10.277, 16.616], [5.662, 7.544, 22.124], [3.716, 8.748, 19.946], [5.663, 2.293, 22.119], [10.912, 2.251, 24.078], [2.165, 10.268, 22.319], [3.915, 0.883, 22.604], [2.162, 7.546, 22.129], [4.211, 9.496, 16.95], [9.228, 2.46, 20.049], [9.167, 8.796, 23.71], [3.887, 4.827, 18.868], [3.914, 9.945, 24.132], [2.162, 2.296, 22.122], [5.664, 3.544, 23.705], [10.917, 9.943, 24.135], [10.913, 7.501, 24.088], [2.132, 7.354, 19.93], [10.915, 6.134, 22.613], [2.203, 2.368, 19.925], [2.164, 3.546, 23.708], [7.417, 0.881, 22.604], [3.914, 6.134, 22.612], [5.55, 7.773, 16.769], [9.07, 9.37, 19.222], [4.043, 1.082, 20.471], [7.406, 1.239, 20.471], [7.227, 5.16, 18.401], [5.479, 7.664, 20.063], [5.772, 2.435, 19.963], [7.415, 4.692, 24.133], [7.364, 6.622, 20.339], [8.41, 4.309, 17.036], [4.344, 7.42, 15.355], [2.434, 6.213, 18.319], [10.915, 4.691, 24.135], [4.116, 10.348, 18.759], [3.913, 4.692, 24.135], [7.495, 3.506, 15.138], [9.699, 3.114, 14.518], [7.166, 1.337, 15.689], [2.068, 4.558, 14.663], [10.708, 0.987, 14.756], [4.682, 0.679, 15.021], [9.437, 0.572, 11.65], [7.567, 10.612, 17.612], [5.341, 4.508, 11.918], [10.526, 5.292, 13.781], [11.053, 4.341, 17.272], [5.614, 3.89, 18.402], [8.77, 6.648, 18.134], [3.932, 6.017, 13.354], [3.923, 3.582, 20.41], [7.361, 8.493, 16.14], [10.409, 6.427, 15.739], [1.885, 8.059, 16.233]]}, "notes_on_the_results": {"known_limit": "Where our DFT code holds a lanthanide's 4f shell in the core, it uses pslibrary's PAW files with an added f projector. That projector was set by agreement with VASP, so a repeat in VASP isn't wholly independent. "}, "run_times": ["melt and quench of 2 cells with the learned potential PET-MAD, 64 runs (162 atoms): 2,136 to 4,537 s each on 4 vCPUs (AMD EPYC, Intel Xeon).", "r²SCAN relaxation in our DFT code, 128 runs (162 atoms): 134 to 1,223 s each on 16 vCPUs (AMD EPYC, Intel Xeon).", "HSE06 single point in our DFT code, 4 runs (162 atoms): 414 to 756 s each on 16 vCPUs (AMD EPYC, Intel Xeon)."]}